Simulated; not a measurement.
{"formula": "PrTa3O9", "space_group": "P2_1/m", "property": "infrared spectrum", "method": {"name": "r²SCAN, from the harmonic vibrations at Γ and the Born charges", "program": "our DFT code", "known_error": "In our tests of r²SCAN on 200 measured infrared and Raman lines of 41 crystals, half of the frequencies were within 1.6% and nine in ten within 7%, soft ones worst, but no intensity was compared with a measurement; none of those tests used our PAW files with 4f in the core."}, "notes": ["By symmetry, the optical modes are 20Ag + 16Bg, seen in Raman spectra alone; and 18Au + 21Bu, seen in infrared spectra alone.", "Only a few kinds of bond are examined in naming a mode's motion, so it may also stretch others.", "The lines are at their harmonic, transverse frequencies, and a negative one is imaginary. Stability away from Γ wasn't calculated. Intensities are areas, averaged over directions and for a mole of the formula as it's written. A relative one has the largest as 100, and is null where symmetry forbids the line. Brackets give the direction of the field that is absorbed. Only the main shares of the kinetic energy are given.", "The values leave out spin–orbit coupling.", "The remaining notes are on the crystal's structure and ground state.", "Pr is calculated as trivalent, with its 4f electrons held in the core, so their moment and levels are left out. Its PAW file is pslibrary's, regenerated with an added f projector that was set by agreement with VASP.", "Pr's filled 4f level can really lie above the anions' bands, and narrow the gap greatly.", "The gap in r²SCAN is usually too narrow, unless a real 4f level lies inside it.", "The ground state's values with spin–orbit coupling are our DFT code's without it, plus the changes that VASP finds in r²SCAN, since our DFT code can't add it with our PAW files that hold 4f electrons in the core."], "caution": "Some of these results are doubtful; see the notes after them.", "structure": {"cell": {"a": 5.44, "b": 7.571, "c": 8.215, "beta": 92.42}, "sites": [["Pr", "2e", 0.0331, 0.25, 0.4337], ["Ta", "2a", 0, 0, 0], ["Ta", "4f", 0.4743, 0.0072, 0.6995], ["O", "2e", 0.0831, 0.25, 0.9856], ["O", "2e", 0.3565, 0.25, 0.6623], ["O", "2e", 0.4452, 0.25, 0.3115], ["O", "4f", 0.1561, 0.5535, 0.7876], ["O", "4f", 0.2681, 0.5367, 0.4672], ["O", "4f", 0.316, 0.5476, 0.1223]], "relaxed_in": "r²SCAN", "starting_structure": "a measured one from the Crystallography Open Database"}, "values": {"infrared_active_lines": 39, "strongest_line_cm-1": null, "as_calculated_for_the_unstable_structure": {"strongest_line_cm-1": 626, "its_intensity_km_per_mol": 1809, "total_intensity_km_per_mol": 22310, "highest_polar_longitudinal_frequency_cm-1": 940, "lines": [{"frequency_cm-1": -59, "symmetry": "Au (∥ b)", "relative_intensity": 48, "raman_active": false, "kinetic_energy": "Ta 89%"}, {"frequency_cm-1": 65, "symmetry": "Au (∥ b)", "relative_intensity": 0, "raman_active": false, "kinetic_energy": "Ta 90%"}, {"frequency_cm-1": 73, "symmetry": "Bg", "relative_intensity": null, "raman_active": true, "kinetic_energy": "Ta 98%"}, {"frequency_cm-1": 88, "symmetry": "Au (∥ b)", "relative_intensity": 0, "raman_active": false, "kinetic_energy": "Ta 90%"}, {"frequency_cm-1": 90, "symmetry": "Ag", "relative_intensity": null, "raman_active": true, "kinetic_energy": "Pr 83%"}, {"frequency_cm-1": 114, "symmetry": "Bu (⊥ b)", "relative_intensity": 1, "raman_active": false, "kinetic_energy": "Pr 71%, Ta 25%"}, {"frequency_cm-1": 116, "symmetry": "Au (∥ b)", "relative_intensity": 76, "raman_active": false, "kinetic_energy": "Ta 54%, Pr 24%, O 22%"}, {"frequency_cm-1": 126, "symmetry": "Ag", "relative_intensity": null, "raman_active": true, "kinetic_energy": "Ta 47%, Pr 41%"}, {"frequency_cm-1": 132, "symmetry": "Bu (⊥ b)", "relative_intensity": 11, "raman_active": false, "kinetic_energy": "Ta 47%, Pr 27%, O 27%"}, {"frequency_cm-1": 139, "symmetry": "Bg", "relative_intensity": null, "raman_active": true, "kinetic_energy": "Ta 68%, Pr 19%"}, {"frequency_cm-1": 142, "symmetry": "Au (∥ b)", "relative_intensity": 73, "raman_active": false, "kinetic_energy": "Pr 43%, O 34%, Ta 24%"}, {"frequency_cm-1": 149, "symmetry": "Ag", "relative_intensity": null, "raman_active": true, "kinetic_energy": "Pr 54%, Ta 27%, O 20%"}, {"frequency_cm-1": 152, "symmetry": "Bu (⊥ b)", "relative_intensity": 3, "raman_active": false, "kinetic_energy": "Ta 58%, O 27%"}, {"frequency_cm-1": 165, "symmetry": "Bg", "relative_intensity": null, "raman_active": true, "kinetic_energy": "Ta 68%, Pr 24%"}, {"frequency_cm-1": 166, "symmetry": "Bu (⊥ b)", "relative_intensity": 63, "raman_active": false, "kinetic_energy": "Ta 49%, O 48%"}, {"frequency_cm-1": 173, "symmetry": "Ag", "relative_intensity": null, "raman_active": true, "kinetic_energy": "Ta 59%, O 34%"}, {"frequency_cm-1": 174, "symmetry": "Au (∥ b)", "relative_intensity": 5, "raman_active": false, "kinetic_energy": "Ta 56%, O 38%"}, {"frequency_cm-1": 181, "symmetry": "Bu (⊥ b)", "relative_intensity": 70, "raman_active": false, "kinetic_energy": "O 43%, Pr 31%, Ta 26%"}, {"frequency_cm-1": 194, "symmetry": "Ag", "relative_intensity": null, "raman_active": true, "kinetic_energy": "O 67%, Ta 27%"}, {"frequency_cm-1": 198, "symmetry": "Bu (⊥ b)", "relative_intensity": 31, "raman_active": false, "kinetic_energy": "O 66%, Ta 26%"}, {"frequency_cm-1": 199, "symmetry": "Au (∥ b)", "relative_intensity": 12, "raman_active": false, "kinetic_energy": "Ta 58%, O 41%"}, {"frequency_cm-1": 205, "symmetry": "Bg", "relative_intensity": null, "raman_active": true, "kinetic_energy": "Pr 54%, Ta 27%, O 19%"}, {"frequency_cm-1": 211, "symmetry": "Ag", "relative_intensity": null, "raman_active": true, "kinetic_energy": "O 68%, Ta 26%"}, {"frequency_cm-1": 220, "symmetry": "Bu (⊥ b)", "relative_intensity": 14, "raman_active": false, "kinetic_energy": "Ta 71%, O 27%"}, {"frequency_cm-1": 237, "symmetry": "Bu (⊥ b)", "relative_intensity": 26, "raman_active": false, "kinetic_energy": "O 90%"}, {"frequency_cm-1": 241, "symmetry": "Au (∥ b)", "relative_intensity": 35, "raman_active": false, "kinetic_energy": "O 85%"}, {"frequency_cm-1": 246, "symmetry": "Ag", "relative_intensity": null, "raman_active": true, "kinetic_energy": "O 56%, Ta 41%"}, {"frequency_cm-1": 254, "symmetry": "Bg", "relative_intensity": null, "raman_active": true, "kinetic_energy": "O 81%, Ta 18%"}, {"frequency_cm-1": 261, "symmetry": "Bu (⊥ b)", "relative_intensity": 30, "raman_active": false, "kinetic_energy": "O 93%"}, {"frequency_cm-1": 280, "symmetry": "Ag", "relative_intensity": null, "raman_active": true, "kinetic_energy": "O 92%"}, {"frequency_cm-1": 286, "symmetry": "Bg", "relative_intensity": null, "raman_active": true, "kinetic_energy": "O 96%"}, {"frequency_cm-1": 307, "symmetry": "Ag", "relative_intensity": null, "raman_active": true, "kinetic_energy": "O 99%"}, {"frequency_cm-1": 309, "symmetry": "Bu (⊥ b)", "relative_intensity": 1, "raman_active": false, "kinetic_energy": "O 70%, Ta 28%"}, {"frequency_cm-1": 319, "symmetry": "Bu (⊥ b)", "relative_intensity": 78, "raman_active": false, "kinetic_energy": "O 65%, Ta 33%"}, {"frequency_cm-1": 326, "symmetry": "Au (∥ b)", "relative_intensity": 2, "raman_active": false, "kinetic_energy": "O 93%"}, {"frequency_cm-1": 332, "symmetry": "Bu (⊥ b)", "relative_intensity": 28, "raman_active": false, "kinetic_energy": "O 82%, Ta 17%"}, {"frequency_cm-1": 334, "symmetry": "Au (∥ b)", "relative_intensity": 68, "raman_active": false, "kinetic_energy": "O 89%"}, {"frequency_cm-1": 335, "symmetry": "Ag", "relative_intensity": null, "raman_active": true, "kinetic_energy": "O 81%, Ta 19%"}, {"frequency_cm-1": 337, "symmetry": "Au (∥ b)", "relative_intensity": 11, "raman_active": false, "kinetic_energy": "O 69%, Ta 31%"}, {"frequency_cm-1": 343, "symmetry": "Bu (⊥ b)", "relative_intensity": 20, "raman_active": false, "kinetic_energy": "O 94%"}, {"frequency_cm-1": 350, "symmetry": "Bg", "relative_intensity": null, "raman_active": true, "kinetic_energy": "O 93%"}, {"frequency_cm-1": 353, "symmetry": "Ag", "relative_intensity": null, "raman_active": true, "kinetic_energy": "O 92%"}, {"frequency_cm-1": 366, "symmetry": "Ag", "relative_intensity": null, "raman_active": true, "kinetic_energy": "O 92%"}, {"frequency_cm-1": 369, "symmetry": "Bg", "relative_intensity": null, "raman_active": true, "kinetic_energy": "O 98%"}, {"frequency_cm-1": 383, "symmetry": "Bu (⊥ b)", "relative_intensity": 15, "raman_active": false, "kinetic_energy": "O 86%"}, {"frequency_cm-1": 384, "symmetry": "Au (∥ b)", "relative_intensity": 2, "raman_active": false, "kinetic_energy": "O 97%", "motion": "stretches Ta–O"}, {"frequency_cm-1": 393, "symmetry": "Ag", "relative_intensity": null, "raman_active": true, "kinetic_energy": "O 96%"}, {"frequency_cm-1": 395, "symmetry": "Bu (⊥ b)", "relative_intensity": 14, "raman_active": false, "kinetic_energy": "O 85%"}, {"frequency_cm-1": 412, "symmetry": "Ag", "relative_intensity": null, "raman_active": true, "kinetic_energy": "O 98%"}, {"frequency_cm-1": 418, "symmetry": "Bg", "relative_intensity": null, "raman_active": true, "kinetic_energy": "O 97%"}, {"frequency_cm-1": 431, "symmetry": "Bu (⊥ b)", "relative_intensity": 26, "raman_active": false, "kinetic_energy": "O 85%"}, {"frequency_cm-1": 448, "symmetry": "Bg", "relative_intensity": null, "raman_active": true, "kinetic_energy": "O 99%", "motion": "stretches Ta–O"}, {"frequency_cm-1": 455, "symmetry": "Ag", "relative_intensity": null, "raman_active": true, "kinetic_energy": "O 98%"}, {"frequency_cm-1": 458, "symmetry": "Bu (⊥ b)", "relative_intensity": 10, "raman_active": false, "kinetic_energy": "O 92%"}, {"frequency_cm-1": 459, "symmetry": "Au (∥ b)", "relative_intensity": 56, "raman_active": false, "kinetic_energy": "O 97%", "motion": "stretches Ta–O"}, {"frequency_cm-1": 474, "symmetry": "Ag", "relative_intensity": null, "raman_active": true, "kinetic_energy": "O 99%"}, {"frequency_cm-1": 475, "symmetry": "Bu (⊥ b)", "relative_intensity": 55, "raman_active": false, "kinetic_energy": "O 94%", "motion": "stretches Ta–O"}, {"frequency_cm-1": 485, "symmetry": "Ag", "relative_intensity": null, "raman_active": true, "kinetic_energy": "O 98%"}, {"frequency_cm-1": 486, "symmetry": "Au (∥ b)", "relative_intensity": 4, "raman_active": false, "kinetic_energy": "O 96%", "motion": "stretches Ta–O"}, {"frequency_cm-1": 542, "symmetry": "Bg", "relative_intensity": null, "raman_active": true, "kinetic_energy": "O 99%", "motion": "stretches Ta–O"}, {"frequency_cm-1": 552, "symmetry": "Bu (⊥ b)", "relative_intensity": 50, "raman_active": false, "kinetic_energy": "O 93%"}, {"frequency_cm-1": 579, "symmetry": "Au (∥ b)", "relative_intensity": 84, "raman_active": false, "kinetic_energy": "O 99%", "motion": "stretches Ta–O"}, {"frequency_cm-1": 584, "symmetry": "Au (∥ b)", "relative_intensity": 16, "raman_active": false, "kinetic_energy": "O 99%", "motion": "stretches Ta–O"}, {"frequency_cm-1": 594, "symmetry": "Bg", "relative_intensity": null, "raman_active": true, "kinetic_energy": "O 99%", "motion": "stretches Ta–O"}, {"frequency_cm-1": 610, "symmetry": "Bg", "relative_intensity": null, "raman_active": true, "kinetic_energy": "O 99%", "motion": "stretches Ta–O"}, {"frequency_cm-1": 626, "symmetry": "Bu (⊥ b)", "relative_intensity": 100, "raman_active": false, "kinetic_energy": "O 96%", "motion": "stretches Ta–O"}, {"frequency_cm-1": 643, "symmetry": "Ag", "relative_intensity": null, "raman_active": true, "kinetic_energy": "O 99%", "motion": "stretches Ta–O"}, {"frequency_cm-1": 658, "symmetry": "Ag", "relative_intensity": null, "raman_active": true, "kinetic_energy": "O 98%", "motion": "stretches Ta–O"}, {"frequency_cm-1": 676, "symmetry": "Au (∥ b)", "relative_intensity": 0, "raman_active": false, "kinetic_energy": "O 96%", "motion": "stretches Ta–O"}, {"frequency_cm-1": 695, "symmetry": "Bg", "relative_intensity": null, "raman_active": true, "kinetic_energy": "O 97%", "motion": "stretches Ta–O"}, {"frequency_cm-1": 823, "symmetry": "Bu (⊥ b)", "relative_intensity": 93, "raman_active": false, "kinetic_energy": "O 98%", "motion": "stretches Ta–O"}, {"frequency_cm-1": 872, "symmetry": "Bg", "relative_intensity": null, "raman_active": true, "kinetic_energy": "O 100%", "motion": "stretches Ta–O"}, {"frequency_cm-1": 878, "symmetry": "Au (∥ b)", "relative_intensity": 0, "raman_active": false, "kinetic_energy": "O 100%", "motion": "stretches Ta–O"}, {"frequency_cm-1": 939, "symmetry": "Ag", "relative_intensity": null, "raman_active": true, "kinetic_energy": "O 97%", "motion": "stretches Ta–O"}, {"frequency_cm-1": 962, "symmetry": "Bg", "relative_intensity": null, "raman_active": true, "kinetic_energy": "O 99%", "motion": "stretches Ta–O"}]}}, "ground_state": {"method": "r²SCAN", "program": "our DFT code", "energy_above_hull_meV_per_atom": 0, "magnetic_order_without_4f_moments": "none"}, "notes_on_the_results": {"notes": ["The second strongest line, at 823 cm⁻¹, is 93% as strong as the strongest, so a small error could make them change places. No line or strength counts as a value, since the structure is unstable.", "The Born charges, as means over directions and each element's atoms, are 4.21 for Pr, 7.27 for Ta and −2.89 for O. A line's dipole needn't follow from the mean Born charges, since their principal values run from 3.41 to 5.13 for Pr, from 6.26 to 9.27 for Ta and from −7.02 to −1.07 for O.", "An imaginary frequency means that in r²SCAN the crystal would distort along that vibration. Moving the atoms along the vibration at 59i cm⁻¹ would lower the space group to P2_1."]}, "run_times": {"this_property": ["Our DFT code, r²SCAN DFPT Γ-point phonons, permittivity and Born charges with their ground state (26 atoms, 24 k-points, 96-point k-mesh for the field's response in a reduced basis): 8.8 min on 16 vCPUs (AMD EPYC)."]}}